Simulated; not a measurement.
{"material": "amorphous SiO₂/largely crystalline HfO₂ with an oxide layer of 75% W and 25% Rb", "family": "dipole layers between amorphous silica and largely crystalline hafnia", "design": {"dopant": "W", "codopant": "Rb", "share": 25}, "added_cations_1e14_per_cm2": {"Rb": 1.81, "W": 5.44}, "method": "Learned potentials made this structure. NEP89 quenched the two films, and PET-MAD relaxed them, and then, with every mass set to 25 u, melted the middle of the stack at 5000 K, held it at 3200 K for 4.5 ps, cooled it to 1400 K in 9 ps and then to 100 K, and relaxed it. r²SCAN at 500 eV (PAW, Γ point, dipole correction) then relaxed it for up to 12 steps, towards 0.12 eV/Å. Atoms tagged 0 stayed where the potentials put them, and those tagged 2 moved as one body. The undoped stacks' and crystalline oxides' values were calculated beforehand in the DFT code, with the same PAW files. A threshold shift is the vacuum step of a blank, which is the same stack with a layer of HfO₂, less this stack's.", "check_against_measurements": "This method missed its check: for six elements, differences between mean shifts were 0.32 V off, where 0.25 was allowed and predicting no change gives 0.44. That supports a large change's direction, and not its size. The other quantities are unchecked. No measured shift was compared for Rb. No measured shift was compared for W.", "limits": "There is no silicon channel, gate metal or fixed charge, and the layer was put at the interface by hand. The potentials have no explicit long-range electrostatics. PET-MAD's energies favour large dipoles more than r²SCAN's do, so it probably exaggerates differences between layers. The slab's free faces can set its gap. The melt's height is fixed by an assumed volume for each oxide, which the added thickness mostly repeats.", "note": "This is one small glass. Its step scatters from glass to glass by 0.6 to 1.2 V, depending on the layer, so only the mean of many is a prediction. A state's shares are as the DFT code divides it among the atoms, and another division would give other shares.", "zero_of_the_shifts": "The blank only adds HfO₂ to HfO₂, which should shift nothing, yet its vacuum step lies 0.26 ± 0.05 V from that of the stack with no layer, for an unknown cause. So the zero of these shifts is unsure by about that much, and those from the blank were mostly more negative than the measured ones.", "threshold_shift_of_all_cells_V": {"mean": -0.943, "standard_error": 0.091, "cells": 125, "mean_from_the_stack_with_no_layer": -0.665}, "r2SCAN": {"vacuum_step_hafnia_less_silica_eV": 0.758, "slab_gap_eV": 2.774, "highest_filled_state_shares": {"Si": 0.0, "O": 0.94, "Hf": 0.05, "Rb": 0.0, "W": 0.0}, "lowest_empty_state_shares": {"Si": 0.01, "O": 0.37, "Hf": 0.03, "Rb": 0.0, "W": 0.59}, "threshold_shift_V": -2.733, "largest_force_left_eV_per_angstrom": 0.105, "dopants": {"Rb": {"effective_coordination_number": 7.13, "oxygen_bond_angstrom": 3.082, "share_of_its_oxygens_on_Si": 0.44, "share_of_its_oxygens_on_Hf": 0.22}, "W": {"effective_coordination_number": 4.39, "oxygen_bond_angstrom": 1.835, "share_of_its_oxygens_on_Si": 0.14, "share_of_its_oxygens_on_Hf": 0.54}}, "Si_O_Si_bridges": 46, "oxygens_on_one_Si": 4, "O_O_bonds": 0}, "structure_from_the_learned_potentials": {"cell_angstrom": [10.5, 10.5, 31.0], "elements": "Si Si O O O Si O Si Si O O Si O O Si O O O O O O Si O O Si Si Si Si O O O Si O O O O Si O Si O O O O O Si O O O Si O O Si O Si O O Si O O O Si O Si O O O O O Si O Si O O O O Hf O Hf O Hf O O Hf O Hf Hf O O Hf O O O Hf O Hf O Hf O O O Hf O Hf O Hf Hf O Hf O O O O O O O O O O O O Hf O O O O Hf Hf O O Hf O O O Hf Hf Hf O Hf O O Hf O O O Rb W O O W O O O O O O O Rb O O O O W W O W O O O O O W", "tags": "011011000100011110110110101111011001110111111100100100111010000011000100212111112222122221121212211111221112212111212121221212121222212221112211111111111111111111111111111", "positions_angstrom": [[5.265, 9.789, 6.512], [7.591, 5.737, 9.538], [1.01, 6.3, 13.812], [4.364, 3.748, 6.917], [8.598, 5.107, 10.661], [1.7, 5.71, 12.475], [2.082, 4.79, 7.568], [4.171, 7.804, 8.525], [0.012, 1.104, 7.239], [3.215, 9.604, 12.191], [4.382, 6.175, 8.245], [0.307, 8.926, 6.247], [2.952, 1.602, 7.722], [9.347, 1.446, 13.266], [9.203, 8.801, 11.576], [7.726, 3.51, 13.612], [6.79, 5.73, 12.641], [5.263, 8.869, 7.89], [9.889, 2.708, 11.056], [9.267, 10.427, 11.292], [6.665, 4.502, 9.038], [3.687, 8.121, 11.647], [1.783, 2.925, 9.471], [0.81, 10.486, 6.351], [10.052, 1.27, 11.851], [8.231, 9.89, 6.484], [0.244, 7.694, 14.188], [6.581, 7.147, 11.888], [2.616, 6.941, 11.908], [1.11, 0.866, 12.041], [0.596, 0.721, 8.737], [6.596, 4.109, 12.672], [9.961, 3.339, 14.945], [3.448, 6.298, 5.876], [4.139, 8.991, 5.586], [7.724, 8.303, 12.112], [2.671, 0.585, 11.759], [6.646, 3.219, 11.25], [2.056, 1.378, 9.055], [9.302, 2.824, 18.146], [9.404, 8.156, 10.094], [9.551, 7.409, 15.223], [6.613, 6.801, 10.297], [5.078, 3.853, 13.164], [10.006, 4.297, 10.615], [2.609, 4.393, 12.726], [1.498, 8.148, 5.456], [10.365, 4.466, 9.044], [8.733, 2.473, 14.334], [6.758, 9.815, 5.826], [2.825, 8.132, 7.667], [5.707, 3.54, 9.931], [8.307, 6.558, 8.337], [2.994, 7.885, 6.059], [3.953, 8.187, 10.057], [2.87, 0.536, 10.138], [3.836, 3.502, 12.191], [8.932, 0.849, 6.876], [10.248, 8.361, 12.748], [9.318, 9.075, 5.558], [3.603, 5.219, 7.137], [0.397, 2.699, 7.128], [4.455, 2.186, 7.524], [5.073, 0.924, 6.686], [4.301, 3.98, 10.666], [0.545, 5.175, 11.479], [5.297, 2.321, 8.922], [10.45, 8.149, 7.666], [1.056, 3.74, 8.237], [5.152, 7.803, 12.286], [9.045, 8.014, 8.495], [8.076, 9.159, 7.917], [2.043, 5.675, 25.484], [2.375, 9.294, 17.764], [9.039, 5.675, 25.48], [9.104, 0.417, 17.558], [1.597, 6.763, 18.081], [3.896, 5.832, 21.236], [9.46, 0.135, 19.454], [9.124, 3.156, 20.267], [9.032, 2.865, 25.54], [2.038, 0.424, 25.49], [0.29, 1.716, 25.118], [0.294, 0.463, 23.534], [8.903, 8.559, 19.804], [9.045, 9.554, 24.02], [9.044, 0.426, 25.492], [0.289, 3.189, 23.732], [3.791, 6.965, 25.116], [0.568, 8.838, 19.885], [5.501, 9.858, 21.951], [5.54, 8.114, 25.543], [7.19, 5.985, 21.299], [5.536, 0.424, 25.476], [5.486, 8.534, 20.387], [7.299, 0.457, 23.534], [2.042, 4.302, 24.013], [9.118, 4.498, 21.907], [1.991, 9.968, 21.818], [0.483, 1.975, 20.123], [5.772, 3.613, 19.984], [2.978, 1.771, 19.764], [9.036, 4.3, 24.014], [7.277, 5.711, 23.534], [0.147, 0.331, 21.31], [5.538, 0.83, 18.69], [0.102, 1.359, 16.579], [5.534, 4.304, 24.017], [2.043, 2.867, 25.541], [9.148, 7.044, 21.333], [2.041, 8.117, 25.542], [8.96, 9.679, 21.76], [2.979, 0.314, 14.99], [3.463, 4.177, 19.98], [7.295, 8.435, 23.731], [6.923, 9.98, 19.804], [5.536, 5.672, 25.495], [7.158, 7.531, 19.914], [3.779, 0.455, 23.529], [2.07, 4.599, 21.946], [5.542, 9.546, 24.013], [5.533, 2.865, 25.541], [0.475, 4.355, 20.047], [3.792, 8.431, 23.723], [5.37, 1.792, 21.127], [3.786, 1.715, 25.11], [0.236, 5.837, 21.447], [3.788, 3.179, 23.716], [5.404, 5.611, 19.823], [7.29, 6.964, 25.118], [0.294, 8.435, 23.721], [0.295, 5.712, 23.529], [7.283, 3.185, 23.722], [7.272, 0.73, 21.413], [0.294, 6.968, 25.112], [2.042, 9.553, 24.015], [3.795, 5.708, 23.532], [3.673, 0.642, 21.412], [5.562, 4.482, 21.94], [1.268, 8.675, 14.996], [7.286, 1.718, 25.112], [9.046, 8.115, 25.544], [5.426, 7.145, 21.841], [7.36, 2.086, 19.858], [4.224, 5.025, 16.916], [1.997, 3.112, 20.561], [7.628, 4.557, 19.916], [6.04, 10.471, 14.239], [2.051, 7.992, 19.168], [1.927, 6.874, 20.862], [3.546, 1.882, 12.236], [9.054, 1.738, 21.736], [3.976, 8.206, 15.472], [2.198, 2.112, 22.059], [9.764, 5.125, 16.793], [7.128, 0.619, 17.407], [6.214, 0.257, 11.553], [1.562, 3.639, 17.208], [7.998, 1.578, 15.446], [9.059, 8.894, 17.508], [7.395, 6.555, 16.946], [2.776, 9.362, 15.891], [9.074, 6.815, 17.02], [9.496, 6.818, 18.789], [10.455, 3.233, 16.777], [5.338, 2.443, 15.374], [4.263, 10.091, 19.715], [4.816, 0.116, 16.887], [5.224, 2.714, 18.318], [3.83, 7.578, 19.604], [6.071, 0.93, 15.684]]}, "structure_after_r2SCAN": {"cell_angstrom": [10.5, 10.5, 31.0], "elements": "Si Si O O O Si O Si Si O O Si O O Si O O O O O O Si O O Si Si Si Si O O O Si O O O O Si O Si O O O O O Si O O O Si O O Si O Si O O Si O O O Si O Si O O O O O Si O Si O O O O Hf O Hf O Hf O O Hf O Hf Hf O O Hf O O O Hf O Hf O Hf O O O Hf O Hf O Hf Hf O Hf O O O O O O O O O O O O Hf O O O O Hf Hf O O Hf O O O Hf Hf Hf O Hf O O Hf O O O Rb W O O W O O O O O O O Rb O O O O W W O W O O O O O W", "tags": "011011000100011110110110101111011001110111111100100100111010000011000100212111112222122221121212211111221112212111212121221212121222212221112211111111111111111111111111111", "positions_angstrom": [[5.265, 9.789, 6.512], [7.576, 5.748, 9.538], [0.98, 6.395, 13.791], [4.364, 3.748, 6.917], [8.578, 5.118, 10.649], [1.651, 5.787, 12.46], [2.082, 4.79, 7.568], [4.171, 7.804, 8.525], [0.012, 1.104, 7.239], [3.21, 9.633, 12.169], [4.382, 6.175, 8.245], [0.307, 8.926, 6.247], [2.952, 1.602, 7.722], [9.211, 1.431, 13.238], [9.19, 8.854, 11.546], [7.589, 3.484, 13.621], [6.823, 5.776, 12.626], [5.263, 8.869, 7.89], [9.878, 2.75, 11.079], [9.25, 10.474, 11.227], [6.665, 4.502, 9.038], [3.676, 8.155, 11.642], [1.787, 2.928, 9.458], [0.81, 10.486, 6.351], [10.011, 1.3, 11.865], [8.231, 9.89, 6.484], [0.193, 7.795, 14.162], [6.577, 7.186, 11.875], [2.597, 6.977, 11.863], [1.068, 0.909, 12.064], [0.596, 0.721, 8.737], [6.536, 4.17, 12.666], [9.808, 3.314, 14.924], [3.448, 6.298, 5.876], [4.139, 8.991, 5.586], [7.704, 8.359, 12.068], [2.637, 0.628, 11.82], [6.589, 3.259, 11.254], [2.056, 1.378, 9.055], [8.802, 2.986, 18.01], [9.395, 8.178, 10.077], [9.415, 7.48, 15.074], [6.597, 6.818, 10.282], [4.995, 4.011, 13.099], [9.992, 4.329, 10.618], [2.525, 4.438, 12.677], [1.498, 8.148, 5.456], [10.365, 4.466, 9.044], [8.592, 2.438, 14.33], [6.758, 9.815, 5.826], [2.825, 8.132, 7.667], [5.677, 3.563, 9.925], [8.307, 6.558, 8.337], [2.994, 7.885, 6.059], [3.95, 8.213, 10.043], [2.834, 0.57, 10.178], [3.771, 3.572, 12.149], [8.932, 0.849, 6.876], [10.252, 8.433, 12.684], [9.318, 9.075, 5.558], [3.603, 5.219, 7.137], [0.397, 2.699, 7.128], [4.455, 2.186, 7.524], [5.073, 0.924, 6.686], [4.254, 4.018, 10.609], [0.5, 5.264, 11.45], [5.297, 2.321, 8.922], [10.45, 8.149, 7.666], [1.056, 3.74, 8.237], [5.141, 7.824, 12.266], [9.045, 8.014, 8.495], [8.076, 9.159, 7.917], [1.538, 5.782, 25.32], [2.076, 9.34, 17.553], [8.534, 5.782, 25.316], [8.687, 0.467, 17.391], [1.079, 6.886, 17.875], [3.396, 5.941, 21.068], [8.942, 0.218, 19.302], [8.636, 3.273, 20.146], [8.527, 2.972, 25.376], [1.533, 0.531, 25.326], [-0.215, 1.823, 24.954], [-0.211, 0.57, 23.37], [8.428, 8.639, 19.661], [8.54, 9.661, 23.856], [8.539, 0.533, 25.327], [-0.216, 3.296, 23.567], [3.286, 7.072, 24.952], [0.105, 8.936, 19.622], [4.981, 9.965, 21.785], [5.035, 8.222, 25.379], [6.71, 6.082, 21.144], [5.031, 0.531, 25.312], [4.987, 8.617, 20.238], [6.794, 0.564, 23.369], [1.537, 4.409, 23.848], [8.614, 4.629, 21.746], [1.481, 10.07, 21.632], [-0.023, 2.078, 19.953], [5.304, 3.732, 19.814], [2.474, 1.854, 19.569], [8.531, 4.407, 23.85], [6.772, 5.818, 23.37], [-0.359, 0.467, 21.164], [5.048, 0.957, 18.621], [-0.212, 1.444, 16.648], [5.029, 4.412, 23.852], [1.538, 2.974, 25.376], [8.7, 7.163, 21.147], [1.536, 8.224, 25.378], [8.461, 9.783, 21.591], [2.644, 0.465, 14.6], [2.961, 4.302, 19.785], [6.79, 8.542, 23.567], [6.406, 10.084, 19.657], [5.031, 5.78, 25.33], [6.673, 7.64, 19.775], [3.274, 0.562, 23.364], [1.582, 4.7, 21.763], [5.037, 9.653, 23.849], [5.028, 2.972, 25.376], [-0.023, 4.469, 19.888], [3.287, 8.538, 23.559], [4.859, 1.834, 20.823], [3.281, 1.822, 24.946], [-0.222, 5.944, 21.294], [3.283, 3.286, 23.551], [4.939, 5.717, 19.664], [6.785, 7.071, 24.954], [-0.211, 8.542, 23.557], [-0.21, 5.819, 23.365], [6.778, 3.292, 23.557], [6.796, 0.814, 21.257], [-0.211, 7.076, 24.948], [1.538, 9.66, 23.85], [3.29, 5.815, 23.368], [3.151, 0.723, 21.249], [5.067, 4.559, 21.763], [1.15, 8.79, 14.977], [6.781, 1.825, 24.948], [8.541, 8.222, 25.379], [4.928, 7.234, 21.687], [6.89, 2.193, 19.724], [3.721, 5.16, 16.872], [1.518, 3.215, 20.347], [7.151, 4.666, 19.752], [5.816, 10.571, 14.146], [1.598, 8.11, 18.947], [1.437, 6.994, 20.664], [3.52, 1.954, 12.21], [8.567, 1.84, 21.599], [3.818, 8.454, 15.187], [1.71, 2.228, 21.862], [9.496, 5.206, 16.625], [6.653, 0.694, 17.317], [6.187, 0.32, 11.517], [1.189, 3.687, 17.42], [7.787, 1.538, 15.405], [8.637, 8.984, 17.266], [7.097, 6.623, 16.554], [2.708, 9.642, 15.729], [8.755, 6.897, 16.815], [8.979, 6.912, 18.603], [10.119, 3.328, 16.814], [5.144, 2.569, 15.23], [3.745, 10.165, 19.543], [4.321, 0.249, 16.662], [4.77, 2.816, 18.134], [3.364, 7.627, 19.427], [5.764, 1.022, 15.595]]}, "run_times": ["melt and quench of 2 cells with the learned potential PET-MAD, 64 runs (171 atoms): 2,789 to 5,677 s each on 4 vCPUs (AMD EPYC, Intel Xeon).", "r²SCAN relaxation, 128 runs (171 atoms): 146 to 1,477 s each on 16 vCPUs (AMD EPYC, Intel Xeon).", "HSE06 single point, 4 runs (171 atoms): 483 to 1,180 s each on 16 vCPUs (AMD EPYC, Intel Xeon)."]}